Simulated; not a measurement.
{"formula": "LaAlO3", "space_group": "R-3c", "property": "a dopant's or impurity's charge states, levels and formation energy", "of": {"defect": "interstitial Mn"}, "series": ["Guests between the atoms in LaAlO3 (R-3c)", "Mn between the atoms in different crystals"], "results": {"r²SCAN": {"method": {"name": "r²SCAN supercell at one k-point, searched from several starting structures in PBEsol, corrected for its size, and set against HSE06's band edges, with the energies of the states that are stable or nearly so from a larger supercell of 200 atoms", "program": "VASP 6.6.1 for the supercells and the alignment of the band edges, and our DFT code for the host's permittivities, gap in HSE06 and competing phases, with our own scripts for the search, the relaxations and the size correction", "known_error": "As it's run here, against 10 measured levels of interstitials (all in Si or Ge), this method was 0.08 eV off on average, or 7% of the gap (18% at worst), where guessing mid-gap is 27% off. Any that it didn't find in the gap (2) count as at its edge. That passed our mark. The tests of the method as it's run here weren't blind: the calculation, and our rules for which values count, were refined after results on those cases had been seen, though nothing was fitted to them. Formation energies were checked only for 8 interstitial 3d metals in Si, and were 0.43 eV (16%) from measured ones on average, and mostly too low.", "formation_energies": "They are VASP's, all lowered by 0.12 eV, which is our DFT code's difference from it on single points at a charge of +2, each with its own elements. That is because VASP's PAW files here are lighter. At a charge of +4 the shifted energy still lies about 0.13 eV above our DFT code's."}, "values": {"host_band_gap_in_HSE06_eV": 5.32, "stable_charges": [4, 3, 2, 1, 0, -1], "transition_levels": [{"charges": "+4/+3", "above_valence_band_eV": 0.22, "below_conduction_band_eV": 5.1}, {"charges": "+3/+2", "above_valence_band_eV": 1.67, "below_conduction_band_eV": 3.65}, {"charges": "+2/+1", "above_valence_band_eV": 3.56, "below_conduction_band_eV": 1.75}, {"charges": "+1/0", "above_valence_band_eV": 4.07, "below_conduction_band_eV": 1.25}, {"charges": "0/-1", "above_valence_band_eV": 4.97, "below_conduction_band_eV": 0.35}], "formation_energy_with_fermi_level_at_valence_band_top_eV": {"+4": -3.12, "+3": -2.9, "+2": -1.23, "+1": 2.34, "0": 6.41, "-1": 11.37}, "formation_energy_with_fermi_level_in_mid_gap_eV": 4.09, "growth_for_these_energies": {"favours_the_defect": "most", "chemical_potentials_from_elements_at_0_K_eV": {"Mn": 0.0}, "in_equilibrium_with": ["elemental Mn"]}, "unpaired_electrons": {"+4": 3, "+3": 4, "+2": 3, "+1": 2, "0": 1, "-1": 0}, "capture_of_a_carrier": {"charge_before": 1, "captures": "hole", "zero_phonon_line_eV": 3.57, "relaxation_energy_eV": 0.94, "mean_phonon_energy_meV": 64, "huang_rhys_factor": 14.7, "classical_barrier_to_nonradiative_capture_eV": 1.85, "emission_peak_if_radiative_eV": 2.63, "emission_width_at_300_K_eV": 0.63}}, "bader_charges": {"method": "Bader's partition of r²SCAN's density in our DFT code, on VASP's structures and spins, in units of e. They are usually much smaller than formal charges.", "by_the_cell's_charge": {"+4": {"guest": 1.71, "nearest_neighbours": [{"element": "O", "count": 5, "mean_charge": -1.35, "in_the_perfect_crystal": -1.58}]}, "+3": {"guest": 1.57, "nearest_neighbours": [{"element": "O", "count": 4, "mean_charge": -1.43, "in_the_perfect_crystal": -1.58}]}, "+2": {"guest": 1.27, "nearest_neighbours": [{"element": "O", "count": 4, "mean_charge": -1.48, "in_the_perfect_crystal": -1.58}]}, "+1": {"guest": 0.96, "nearest_neighbours": [{"element": "O", "count": 4, "mean_charge": -1.52, "in_the_perfect_crystal": -1.58}]}, "0": {"guest": 0.71, "nearest_neighbours": [{"element": "La", "count": 2, "mean_charge": 1.75, "in_the_perfect_crystal": 2.15}, {"element": "O", "count": 4, "mean_charge": -1.54, "in_the_perfect_crystal": -1.58}]}, "−1": {"guest": 0.42, "nearest_neighbours": [{"element": "La", "count": 2, "mean_charge": 1.64, "in_the_perfect_crystal": 2.15}, {"element": "O", "count": 4, "mean_charge": -1.57, "in_the_perfect_crystal": -1.58}]}}}, "second_code": {"method": "Our DFT code repeated the stable states in r²SCAN as single points on VASP's structures and spins, with its own PAW files and its own energies of the elements. It then searched each for a lower electronic state, with the spin free and the atoms held. The structures, the band edges, any change in a larger supercell and any hydrogen-like estimate are taken from the first calculation, so those aren't checked.", "levels_above_valence_band": {"(+4/+3)": {"VASP_eV": 0.22, "dft_eV": 0.32, "difference_as_percent_of_the_gap": 1.8}, "(+3/+2)": {"VASP_eV": 1.67, "dft_eV": 1.7, "difference_as_percent_of_the_gap": 0.6}, "(+2/+1)": {"VASP_eV": 3.56, "dft_eV": 3.55, "difference_as_percent_of_the_gap": -0.2}, "(+1/0)": {"VASP_eV": 4.07, "dft_eV": 4.06, "difference_as_percent_of_the_gap": -0.1}, "(0/−1)": {"VASP_eV": 4.97, "dft_eV": 4.98, "difference_as_percent_of_the_gap": 0.3}}, "formation_energy_from_the_elements_in_mid_gap": {"VASP_eV": 4.21, "dft_eV": 4.09, "difference_as_percent": -2.9}, "search_by_charge": {"+4": "It found no state more than 0.05 eV lower.", "+3": "It found no state more than 0.05 eV lower.", "+2": "It found no state more than 0.05 eV lower.", "+1": "It found no state more than 0.05 eV lower.", "0": "It found no state more than 0.05 eV lower.", "−1": "It found no state more than 0.05 eV lower."}}, "g0w0": {"method": "Our DFT code ran G₀W₀ from r²SCAN, without spin–orbit coupling, on the host's own cell, with a k-mesh of 3×3×3, and on the defect's closed shells, with the supercell's 80 sites and one k-point. A closed shell's quasiparticle gives the level with the atoms held, and our own code corrects that for the cell's size, taking its charge as a point. VASP's energy of the relaxation that follows is added where an electron leaves, and subtracted where one arrives. A level that takes several electrons at once is the mean of its steps. These levels weren't converged in the cell's size or checked against measurements, and a d or f level can depend strongly on the functional from which G₀W₀ starts.", "host's_gap_eV": 5.89, "levels": {"(0/−1)": {"r²SCAN's_level_as_percent_of_HSE06's_gap": 93, "G₀W₀'s_level_above_its_valence_band_eV": 5.44, "as_percent_of_its_gap": 92, "steps": [{"from_charge": -1, "to_charge": 0, "G₀W₀'s_level_with_the_atoms_held_eV": 4.65, "r²SCAN's_relaxation_energy_eV": 0.83, "change_in_a_larger_supercell_eV": -0.05}]}}}}, "HSE06": {"method": {"name": "HSE06 supercell at one k-point, with the atoms relaxed from where r²SCAN left them after a search in PBEsol, and also from where the other hybrid did, and corrected for its size, with r²SCAN's changes of energy in a larger supercell of 200 atoms", "program": "Our DFT code, after the semilocal runs in VASP 6.6.1, with our own scripts for the search, the relaxations and the size correction", "known_error": "As it's run here, against 9 measured levels of interstitials (all in Si or Ge), this method was 0.13 eV off on average, or 12% of the gap (28% at worst), where guessing mid-gap is 26% off. Any that it didn't find in the gap (2) count as at its edge. That missed our pass mark, since it lacked over a fifth of the levels. It gave no value for 1 more. The tests of the method as it's run here weren't blind: the calculation, and our rules for which values count, were refined after results on those cases had been seen, though nothing was fitted to them."}, "values": {"host_band_gap_eV": 5.48, "stable_charges": [4, 3, 2, 1, 0, -1], "transition_levels": [{"charges": "+4/+3", "above_valence_band_eV": 0.08, "below_conduction_band_eV": 5.4}, {"charges": "+3/+2", "above_valence_band_eV": 1.59, "below_conduction_band_eV": 3.89}, {"charges": "+2/+1", "above_valence_band_eV": 3.75, "below_conduction_band_eV": 1.73}, {"charges": "+1/0", "above_valence_band_eV": 4.31, "below_conduction_band_eV": 1.16}, {"charges": "0/-1", "above_valence_band_eV": 5.28, "below_conduction_band_eV": 0.2}], "capture_of_a_carrier": {"charge_before": 1, "captures": "hole", "zero_phonon_line_eV": 3.75, "relaxation_energy_eV": 1.03, "mean_phonon_energy_meV": 65, "huang_rhys_factor": 15.9, "classical_barrier_to_nonradiative_capture_eV": 1.78, "emission_peak_if_radiative_eV": 2.71, "emission_width_at_300_K_eV": 0.66}}}, "DD-RSH-CAM": {"method": {"name": "DD-RSH-CAM supercell at one k-point, with the atoms relaxed from where r²SCAN left them after a search in PBEsol, and also from where the other hybrid did, and corrected for its size, with r²SCAN's changes of energy in a larger supercell of 200 atoms", "program": "Our DFT code, after the semilocal runs in VASP 6.6.1, with our own scripts for the search, the relaxations and the size correction", "known_error": "As it's run here, against 9 measured levels of interstitials (all in Si or Ge), this method was 0.23 eV off on average, or 20% of the gap (54% at worst), and mostly too high, where guessing mid-gap is 26% off. Any that it didn't find in the gap (2) count as at its edge. That missed our pass mark, since it lacked over a fifth of the levels. It gave no value for 1 more. The tests of the method as it's run here weren't blind: the calculation, and our rules for which values count, were refined after results on those cases had been seen, though nothing was fitted to them."}, "values": {"host_band_gap_eV": 6.42, "stable_charges": [4, 3, 2, 1, 0], "transition_levels": [{"charges": "+4/+3", "above_valence_band_eV": 0.23, "below_conduction_band_eV": 6.19}, {"charges": "+3/+2", "above_valence_band_eV": 2.61, "below_conduction_band_eV": 3.81}, {"charges": "+2/+1", "above_valence_band_eV": 4.58, "below_conduction_band_eV": 1.83}, {"charges": "+1/0", "above_valence_band_eV": 6.2, "below_conduction_band_eV": 0.22}], "capture_of_a_carrier": {"charge_before": 3, "captures": "electron", "zero_phonon_line_eV": 3.81, "relaxation_energy_eV": 0.78, "mean_phonon_energy_meV": 82, "huang_rhys_factor": 9.4, "classical_barrier_to_nonradiative_capture_eV": 2.95, "emission_peak_if_radiative_eV": 3.03, "emission_width_at_300_K_eV": 0.62}}}}, "agreement": "The functionals r²SCAN, HSE06 and DD-RSH-CAM agree that this defect can turn positive (a donor level), but not on whether it can also turn negative (an acceptor level): in r²SCAN and HSE06 it is stable at a charge of +4, +3, +2, +1, 0 and −1; in DD-RSH-CAM at +4, +3, +2, +1 and 0. A level counts here however deep it is, and needn't dope the crystal. Of the levels that can be compared, (+1/0) differs most: r²SCAN, HSE06 and DD-RSH-CAM put it 77%, 79% and 97% of the way up their gaps, and differ by 20% of the gap. These results aren't independent: the hybrids start from r²SCAN's structures and spins, or from each other's, and try no other charge, and r²SCAN takes HSE06's band edges. At a charge of +1 their spins differ, with a net moment of 2 μB in r²SCAN, 2 μB in HSE06 and 4 μB in DD-RSH-CAM.", "formation_energy_from_the_elements_in_mid_gap": {"about": "The guest comes from its element at 0 K, and any atom that it replaces returns to its own, so no compound limits their chemical potentials. The Fermi level is in the middle of HSE06's gap, and each method has its own lowest charge there. The elements have r²SCAN's structures and magnetic orders in each method, but for weak moments and moves worth under 0.05 eV, and any change that r²SCAN found in a larger supercell is added in each. Unless it's noted otherwise, the r²SCAN and rev-vdW-DF2 values are VASP's, shifted by our DFT code's difference from it on single points in r²SCAN. The HSE06 value comes from the same code and supercells as its levels, with no dispersion forces. The rev-vdW-DF2 value comes from single points in VASP on r²SCAN's structures and spins, at each charge within 0.5 eV of the lowest in r²SCAN. HSE06's and rev-vdW-DF2's formation energies haven't been checked against measurements. HSE06's value rests on elemental Mn, and a hybrid is poorly suited to a magnetic metal.", "r²SCAN": {"program": "VASP, shifted towards our DFT code", "charge": 2, "energy_eV": 4.09}, "HSE06": {"program": "our DFT code", "charge": 2, "energy_eV": 4.04, "by_charge_with_fermi_level_at_valence_band_top_eV": {"+4": -3.1, "+3": -3.02, "+2": -1.44, "+1": 2.31, "0": 6.62, "−1": 11.91}}, "rev-vdW-DF2": {"program": "VASP, shifted towards our DFT code", "charge": 2, "energy_eV": 4.6}, "agreement": {"on_the_sign": "they agree", "spread_eV": 0.56, "spread_as_percent_of_the_mean_size": 13}}, "explaining_quantities": {"about": "These are for the first supercell, and the charges that came out stable, except those whose energy is only an estimate. Each functional relaxes from the last one's structure, and stops once it's predicted to gain under 8 meV more (16 in r²SCAN, after its first step), so distances may be a few hundredths of an Å off its own minimum, or still the last one's. One k-point can split bonds that should be equal, by as much as 6% for a soft centre in a narrow gap, and so a splitting of that size doesn't show a real distortion. A guest's move off its site may be false too. Orbitals are Kohn–Sham ones at the supercell's one k-point, which misses the band edges, and count from that functional's own valence-band top with no correction for the cell's charge, so they aren't transition levels. The nearest atoms needn't all be bonded.", "host_band_edges_on_r²SCAN's_structure_with_the_mean_potentials_aligned": {"r²SCAN": {"valence_band_top_eV": 0.0, "conduction_band_bottom_eV": 4.39}, "HSE06": {"valence_band_top_eV": -0.78, "conduction_band_bottom_eV": 4.54}}, "host_static_permittivity_in_r²SCAN_principal_values": [26.1, 26.1, 29.2], "r²SCAN": {"moments_and_shares": "within VASP's atomic spheres", "by_charge": {"+4": {"nearest_atoms_Å": {"O": [1.7, 1.88, 1.88, 1.88, 1.88]}, "largest_move_of_a_host_atom_Å": 0.73, "the_cell's_moment_μB": 3, "moment_on_the_guest_μB": 2.49, "highest_filled_orbital": {"eV": -0.17, "percent_on_the_guest": 0}, "lowest_empty_orbital": {"eV": 1.62, "percent_on_the_guest": 50}}, "+3": {"nearest_atoms_Å": {"O": [1.83, 1.83, 1.85, 1.85]}, "largest_move_of_a_host_atom_Å": 0.61, "the_cell's_moment_μB": 4, "moment_on_the_guest_μB": 3.33, "highest_filled_orbital": {"eV": -0.17, "percent_on_the_guest": 0}, "lowest_empty_orbital": {"eV": 1.24, "percent_on_the_guest": 69}}, "+2": {"nearest_atoms_Å": {"O": [1.87, 1.87, 1.87, 1.87]}, "largest_move_of_a_host_atom_Å": 0.58, "the_cell's_moment_μB": 3, "moment_on_the_guest_μB": 2.67, "highest_filled_orbital": {"eV": 1.31, "percent_on_the_guest": 68}, "lowest_empty_orbital": {"eV": 3.27, "percent_on_the_guest": 73}}, "+1": {"nearest_atoms_Å": {"O": [1.88, 1.88, 1.97, 1.97]}, "largest_move_of_a_host_atom_Å": 0.5, "the_cell's_moment_μB": 2, "moment_on_the_guest_μB": 1.88, "highest_filled_orbital": {"eV": 2.69, "percent_on_the_guest": 74}, "lowest_empty_orbital": {"eV": 3.86, "percent_on_the_guest": 66}}, "0": {"nearest_atoms_Å": {"O": [1.97, 1.97, 1.98, 1.98], "La": [2.28, 2.28]}, "largest_move_of_a_host_atom_Å": 0.38, "the_cell's_moment_μB": 1, "moment_on_the_guest_μB": 1.08, "highest_filled_orbital": {"eV": 3.26, "percent_on_the_guest": 54}, "lowest_empty_orbital": {"eV": 4.54, "percent_on_the_guest": 82}}, "-1": {"nearest_atoms_Å": {"O": [2.04, 2.04, 2.05, 2.05], "La": [2.23, 2.23]}, "largest_move_of_a_host_atom_Å": 0.33, "the_cell's_moment_μB": 0, "highest_filled_orbital": {"eV": 3.82, "percent_on_the_guest": 86}, "lowest_empty_orbital": {"eV": 4.74, "percent_on_the_guest": 3}}}}, "HSE06": {"moments_and_shares": "Hirshfeld's and Voronoi's, in our DFT code", "by_charge": {"+4": {"nearest_atoms_Å": {"O": [1.68, 1.87, 1.87, 1.87, 1.87]}, "largest_move_of_a_host_atom_Å": 0.73, "the_cell's_moment_μB": 3, "moment_on_the_guest_μB": 2.52, "highest_filled_orbital": {"eV": -0.16, "percent_on_the_guest": 0}, "lowest_empty_orbital": {"eV": 2.9, "percent_on_the_guest": 47}}, "+3": {"nearest_atoms_Å": {"O": [1.83, 1.83, 1.83, 1.83]}, "largest_move_of_a_host_atom_Å": 0.63, "the_cell's_moment_μB": 4, "moment_on_the_guest_μB": 3.33, "highest_filled_orbital": {"eV": -0.16, "percent_on_the_guest": 0}, "lowest_empty_orbital": {"eV": 2.65, "percent_on_the_guest": 65}}, "+2": {"nearest_atoms_Å": {"O": [1.87, 1.87, 1.86, 1.86]}, "largest_move_of_a_host_atom_Å": 0.61, "the_cell's_moment_μB": 3, "moment_on_the_guest_μB": 2.63, "highest_filled_orbital": {"eV": 1.33, "percent_on_the_guest": 68}, "lowest_empty_orbital": {"eV": 5.15, "percent_on_the_guest": 61}}, "+1": {"nearest_atoms_Å": {"O": [1.89, 1.89, 1.97, 1.97]}, "largest_move_of_a_host_atom_Å": 0.51, "the_cell's_moment_μB": 2, "moment_on_the_guest_μB": 1.81, "highest_filled_orbital": {"eV": 2.67, "percent_on_the_guest": 63}, "lowest_empty_orbital": {"eV": 5.59, "percent_on_the_guest": 10}}, "0": {"nearest_atoms_Å": {"O": [1.98, 1.98, 1.98, 1.98], "La": [2.28, 2.28]}, "largest_move_of_a_host_atom_Å": 0.38, "the_cell's_moment_μB": 1, "moment_on_the_guest_μB": 1.02, "highest_filled_orbital": {"eV": 3.62, "percent_on_the_guest": 56}, "lowest_empty_orbital": {"eV": 5.76, "percent_on_the_guest": 2}}, "-1": {"nearest_atoms_Å": {"O": [2.05, 2.05, 2.06, 2.06], "La": [2.21, 2.21]}, "largest_move_of_a_host_atom_Å": 0.31, "the_cell's_moment_μB": 0, "highest_filled_orbital": {"eV": 3.98, "percent_on_the_guest": 54}, "lowest_empty_orbital": {"eV": 5.83, "percent_on_the_guest": 2}}}}, "DD-RSH-CAM": {"moments_and_shares": "Hirshfeld's and Voronoi's, in our DFT code", "by_charge": {"+4": {"nearest_atoms_Å": {"O": [1.67, 1.85, 1.85, 1.85, 1.85]}, "largest_move_of_a_host_atom_Å": 0.73, "the_cell's_moment_μB": 3, "moment_on_the_guest_μB": 2.78, "highest_filled_orbital": {"eV": -0.17, "percent_on_the_guest": 0}, "lowest_empty_orbital": {"eV": 4.06, "percent_on_the_guest": 46}}, "+3": {"nearest_atoms_Å": {"O": [1.82, 1.82, 1.83, 1.83]}, "largest_move_of_a_host_atom_Å": 0.65, "the_cell's_moment_μB": 4, "moment_on_the_guest_μB": 3.53, "highest_filled_orbital": {"eV": -0.15, "percent_on_the_guest": 0}, "lowest_empty_orbital": {"eV": 4.28, "percent_on_the_guest": 58}}, "+2": {"nearest_atoms_Å": {"O": [1.86, 1.86, 1.86, 1.86]}, "largest_move_of_a_host_atom_Å": 0.63, "the_cell's_moment_μB": 3, "moment_on_the_guest_μB": 2.75, "highest_filled_orbital": {"eV": 1.51, "percent_on_the_guest": 68}, "lowest_empty_orbital": {"eV": 6.47, "percent_on_the_guest": 3}}, "+1": {"nearest_atoms_Å": {"O": [2.0, 2.0, 2.02, 2.02]}, "largest_move_of_a_host_atom_Å": 0.62, "the_cell's_moment_μB": 4, "moment_on_the_guest_μB": 3.77, "highest_filled_orbital": {"eV": 3.65, "percent_on_the_guest": 54}, "lowest_empty_orbital": {"eV": 6.46, "percent_on_the_guest": 4}}, "0": {"nearest_atoms_Å": {"O": [1.98, 1.98, 1.99, 1.99], "La": [2.31, 2.31]}, "largest_move_of_a_host_atom_Å": 0.41, "the_cell's_moment_μB": 1, "moment_on_the_guest_μB": 1.27, "highest_filled_orbital": {"eV": 4.58, "percent_on_the_guest": 46}, "lowest_empty_orbital": {"eV": 6.75, "percent_on_the_guest": 3}}}}}, "structure": {"host": {"relaxed_in": "r²SCAN", "relaxed_by": "our DFT code", "cell": {"a": 5.369, "c": 13.111}, "sites": [["La", "6a", 0, 0, 0.25], ["Al", "6b", 0, 0, 0], ["O", "18e", 0.47, 0, 0.25]], "starting_structure": "a measured one from the Crystallography Open Database"}, "defect_in_r²SCAN": {"supercell_vectors_Å": [[-5.369, 3.1, 8.74], [-5.369, -3.1, -8.74], [0.0, -6.199, 8.74]], "the_16_nearest_atoms_from_the_guest_by_charge_Å": {"+4": [["O", 0.86, 1.47, 0.01], ["O", 0.33, -0.34, 1.82], ["O", -0.46, 0.12, -1.82], ["O", -1.68, 0.84, 0.18], ["O", 1.56, -1.04, -0.18], ["La", -1.17, -2.0, 0.01], ["Al", 2.13, 0.28, 1.21], ["Al", -0.84, 1.99, -1.21], ["La", 2.03, 0.24, -2.33], ["La", -0.82, 1.88, 2.33], ["O", 0.43, -2.39, -2.21], ["O", -2.29, -0.82, 2.2], ["O", 0.38, 2.63, -2.37], ["O", 2.09, 1.65, 2.38], ["O", -0.98, 3.44, -0.14], ["O", 3.46, 0.88, 0.16]], "+3": [["O", -1.37, 0.7, -0.99], ["O", 1.37, -0.7, 0.99], ["O", 0.1, -1.45, -1.14], ["O", -0.1, 1.45, 1.14], ["La", -1.76, -1.05, 1.43], ["La", 1.77, 1.05, -1.44], ["Al", -1.38, -0.79, -2.24], ["Al", 1.38, 0.8, 2.24], ["Al", 1.38, -2.39, 0.0], ["Al", -1.38, 2.39, 0.0], ["O", 0.12, 2.94, -1.09], ["O", -0.12, -2.94, 1.09], ["O", 2.59, 1.68, 1.03], ["O", -2.59, -1.68, -1.04], ["O", 0.06, -0.15, 3.28], ["O", -0.06, 0.15, -3.28]], "+2": [["O", 0.1, -1.47, -1.15], ["O", -0.1, 1.47, 1.15], ["O", -1.4, 0.72, -1.01], ["O", 1.4, -0.72, 1.01], ["La", -1.75, -1.03, 1.42], ["La", 1.75, 1.03, -1.42], ["Al", -1.37, -0.79, -2.23], ["Al", 1.37, 0.79, 2.23], ["Al", -1.37, 2.37, 0.0], ["Al", 1.37, -2.37, 0.0], ["O", 0.12, 2.97, -1.09], ["O", -0.11, -2.97, 1.09], ["O", -2.6, -1.69, -1.05], ["O", 2.6, 1.69, 1.05], ["O", -0.06, 0.15, -3.29], ["O", 0.07, -0.15, 3.29]], "+1": [["O", -1.36, 0.75, -1.06], ["O", 1.36, -0.76, 1.06], ["O", -0.1, 1.55, 1.21], ["O", 0.11, -1.55, -1.22], ["La", -1.69, -1.0, 1.37], ["La", 1.7, 0.99, -1.38], ["Al", 1.36, 0.79, 2.21], ["Al", -1.36, -0.79, -2.22], ["Al", 1.36, -2.37, -0.01], ["Al", -1.36, 2.37, 0.0], ["O", 0.12, 3.03, -1.04], ["O", -0.12, -3.03, 1.03], ["O", -2.59, -1.65, -1.02], ["O", 2.6, 1.65, 1.01], ["O", 0.09, -0.09, 3.35], ["O", -0.09, 0.1, -3.35]], "0": [["O", 0.08, -1.56, -1.2], ["O", -0.08, 1.56, 1.2], ["O", -1.48, 0.77, -1.08], ["O", 1.47, -0.77, 1.08], ["La", 1.62, 0.93, -1.31], ["La", -1.62, -0.93, 1.31], ["Al", -1.37, -0.78, -2.21], ["Al", 1.36, 0.78, 2.22], ["Al", 1.36, -2.36, 0.01], ["Al", -1.36, 2.36, -0.01], ["O", 0.08, 3.0, -1.09], ["O", -0.08, -3.0, 1.09], ["O", -2.62, -1.7, -1.09], ["O", 2.62, 1.7, 1.09], ["O", 0.08, -0.14, 3.31], ["O", -0.08, 0.14, -3.3]], "-1": [["O", -0.07, 1.63, 1.23], ["O", 0.07, -1.63, -1.23], ["O", -1.52, 0.8, -1.13], ["O", 1.52, -0.8, 1.13], ["La", -1.57, -0.91, 1.28], ["La", 1.58, 0.91, -1.28], ["Al", 1.35, 0.77, 2.19], ["Al", -1.35, -0.77, -2.19], ["Al", -1.35, 2.33, -0.01], ["Al", 1.35, -2.34, 0.01], ["O", 0.07, 3.02, -1.1], ["O", -0.07, -3.02, 1.1], ["O", -2.63, -1.69, -1.1], ["O", 2.63, 1.69, 1.1], ["O", -0.08, 0.13, -3.31], ["O", 0.08, -0.13, 3.31]]}}}, "notes": {"on all the methods": ["Charges from +5 to −1 were calculated, in a supercell of 80 atoms whose images lie 10.7 Å apart. There, at one mean-value k-point, away from Γ, VASP relaxed 113 defect structures with PBEsol, and then, with r²SCAN, the best at each charge that the defect held. A relaxation stops, often at its first step in the second functional, once it is predicted to gain under 4 meV more in the first or 8 meV in the second (16 after its first step), and that gain is counted. One that runs out of steps may have up to 50 meV left. The size correction (after Kumagai and Oba) uses a static permittivity of 26 to 29 by axis. Of the structures in PBEsol, 64 began from random places, at charges of +4, +3, +2, +1, 0 and −1, and four of these came to no usable end. Where PBEsol left other forms near the best there, the lowest few were relaxed in r²SCAN too. Last, two in PBEsol began from the best structure of a nearby charge. That stage, with its finds carried to nearby charges, lowered the first supercell's own state by 0.11 eV at +4 and 0.07 eV at +1. Since the first supercell's size can decide between close structures, two more of them, at a charge of +2, were relaxed in r²SCAN in a larger one too. No clearly lower state came of that.", "Only its likeliest places and some random ones were calculated, so a lower one may have been missed.", "A guest that takes a host atom's site, and leaves that atom between the others, can count as this defect too, but the search often misses such forms. The values aren't compared with those of the two as separate defects, which may cost less.", "Only the nearest neighbours are listed, so longer bonds may be left out.", "Every value leaves out spin–orbit coupling, which in r²SCAN hardly changes the host's gap.", "The host was relaxed with its symmetry kept. On a coarser k-mesh that both codes took, VASP's gap with the supercell's PAW files differs from our DFT code's in HSE06 by +0.005 eV (+0.1%), and in DD-RSH-CAM by +0.012 eV (+0.2%).", "DD-RSH-CAM's share of exact exchange comes from the electronic permittivity in r²SCAN, and wasn't made self-consistent. Fitted to the screening in the random-phase approximation on r²SCAN's bands, its inverse range is 1.53 Å⁻¹.", "The search can still miss a lower structure. In 91 settled defects of a random sample, twelve further random starting structures at each charge that they held lowered the least energy at some Fermi level by over 0.1 eV in 11, in r²SCAN's first supercell. The median of those falls was 0.4 eV (17% of the gap), and the largest 1.9 eV. Counting unstable charges too, 27 of 424 states fell by over 0.1 eV. This record's values include no such further random structures.", "At a charge of +4 and +1, the stage with random starts replaced the search's earlier state, for a gain of under 0.5 eV. That earlier state didn't go on to any larger supercell or hybrid, where it could be the lower. ", "To scale any error here, 0.1 eV is 1.9% of this crystal's gap in HSE06. The tests and other runs of ours that the methods' notes cite mostly used earlier builds of the programs."], "on r²SCAN": ["Aligned by the mean electrostatic potential, HSE06's valence-band top lies 0.78 eV below r²SCAN's, and its conduction-band bottom 0.14 eV above r²SCAN's, whose gap is 4.39 eV with the supercell's settings. Unless it is said below, a deep level stays put while those edges move, so its depth changes by that edge's shift.", "With r²SCAN, VASP also relaxed the states that are stable or nearly so in a larger supercell, of 200 atoms whose images lie 14.2 Å apart, and corrected them likewise. That changed their energies by +0.14 eV at +4, +0.01 eV at +3, +0.03 eV at +2, +0.02 eV at +1, +0.02 eV at 0 and −0.03 eV at −1. The results include those changes, while the structures and the relaxation that follows a capture are the first cell's. Any other charge takes the change of the nearest one that was repeated. Counting from the valence-band top, the first cell alone gave (+4/+3) at 0.36 eV; (+3/+2) at 1.64 eV; (+2/+1) at 3.58 eV; (+1/0) at 4.06 eV; (0/−1) at 5.01 eV. A still larger cell might move (+4/+3) by up to as much again, either way.", "At a charge of +3, with four unpaired electrons and 87% of the atoms' spin on one Mn, it has 4 O at 1.84 Å. At a charge of +2, with three unpaired electrons and 91% of the atoms' spin on one Mn, it has 4 O at 1.87 Å. At a charge of +4, with three unpaired electrons and 85% of the atoms' spin on one Mn, it has 5 O at 1.70 to 1.88 Å, and one La atom has moved 0.7 Å away from it. At a charge of +1, with two unpaired electrons and 90% of the atoms' spin on one Mn, it has 4 O at 1.88 to 1.97 Å. At a charge of 0, with one unpaired electron and 84% of the atoms' spin on one Mn, it has 4 O at 1.98 Å and 2 La at 2.28 Å.", "At a charge of +1 the defect can capture a hole from the valence-band top, which frees 3.57 eV. The atoms then move, by 2.5 amu^½ Å in mass-weighted distance, and give 0.94 eV to phonons, so the emission peaks at 2.63 eV. Of that relaxation, 0.37 eV is the correction for the cell's size, mostly for the ions' polarisation beyond it. The motion and its forces are only those within the cell. By the forces that set off that motion, the phonons' mean energy is 64 meV, and so the Huang–Rhys factor is 15. That makes the band 0.57 eV wide at half its height in the cold, and 0.63 eV at 300 K. The two states' parabolas cross 1.8 eV up, which is the classical barrier to capture without light. Any error in HSE06's gap passes into these energies. Stiff modes rule the phonons' mean energy, so the Huang–Rhys factor is a lower bound. This isn't the light of a transition within Mn's own d or f shells, which wasn't calculated. The hole is taken from its band's edge, though by this method it first traps itself in this crystal, by 0.36 eV, which would lower the zero-phonon line by as much. In our tests of an earlier version of this method in GaN, emission peaks were 0.15 to 0.9 eV too low, or 4 to 26% of its gap.", "Where Mn has a partly filled d or f shell, its levels are less sure, since r²SCAN misplaces such a shell. Much of the conduction-band bottom lies on La, whose 4f levels r²SCAN misplaces, so the defect's levels are less sure than usual. That near the valence-band top, and at so high a charge, (+4/+3) may not lie in the gap at all, given the error of the correction for the cell's size.", "With the Fermi level less than 0.97 eV above the valence-band top its energy is below zero, so it would form until it had pushed the Fermi level back.", "The size correction reaches 1.8 eV in the first supercell, so the energy at a charge of +4 is less sure. The level (+4/+3) lies inside r²SCAN's own valence band, and would leave the gap if it moved with that edge to HSE06's. By this method, the last hole at a charge of +4 is bound hardly more deeply, if at all, than one that traps itself in the perfect crystal, which gains 0.36 eV with its self-interaction avoided. So it may belong or pass to the host, and that charge may not be stable. Its structure at a charge of −1 isn't described here, and may differ by bonds that are broken or made. HSE06 often makes so wide a gap too narrow, by a few tenths of an eV or, in the widest, by over 2 eV, so levels may lie further from one edge or both than is given, and one just inside the true gap may be missed. The edges' error also passes into the formation energies of charged states, and of those with a shallow or localised carrier.", "The chemical potentials rest on energies at 0 K in r²SCAN, by our DFT code, of the elements, the host and any competing phases, each relaxed within its symmetry and searched for lower magnetic states in small cells. Those phases were picked from lists of known and predicted crystals by earlier calculations and learned potentials' estimates, so one may have been missed. Unmeasured cells that seem to be only the host with a little of the guest weren't counted."], "on HSE06": ["Our DFT code then relaxed the perfect cell and seven of the defect's structures in HSE06, on the same lattice. The perfect cell's atoms moved by up to 0.03 Å, which gained 0.03 eV, and the defect's structures were given the same moves beforehand. The valence-band top and the gap of 5.48 eV are HSE06's by our DFT code for the crystal's own cell, whose atoms were relaxed likewise, but on a k-mesh and with its symmetry kept. That widened the gap by 0.16 eV.", "At each structure's end our DFT code searched for a lower electronic state, with the net spin free. The atoms were held in that search, so it can miss a state that is lower only once they have moved. For the states that count it found none more than 0.03 eV lower.", "At a charge of +1 the defect was also relaxed from the structure and spin that it has in DD-RSH-CAM, which gave no clearly lower state that it holds tightly.", "With r²SCAN, VASP also relaxed the states that are stable or nearly so in a larger supercell, of 200 atoms whose images lie 14.2 Å apart, and corrected them likewise. That changed their energies by +0.14 eV at +4, +0.01 eV at +3, +0.03 eV at +2, +0.02 eV at +1, +0.02 eV at 0 and −0.03 eV at −1. HSE06 wasn't run in that cell, and its energies at those charges are given the same changes. A still larger cell might move a level by up to as much again, either way. Any other charge takes the change of the nearest one that was repeated.", "As the Fermi level rises through the gap, the defect's charge goes from +4 to +3, then +2, then +1, then 0, then −1. (+4/+3) lies 0.08 eV above the valence-band top and 5.40 eV below the conduction-band bottom. (+3/+2) lies 1.59 eV above the valence-band top and 3.89 eV below the conduction-band bottom. (+2/+1) lies 3.75 eV above the valence-band top and 1.73 eV below the conduction-band bottom. (+1/0) lies 4.31 eV above the valence-band top and 1.16 eV below the conduction-band bottom. (0/−1) lies 5.28 eV above the valence-band top and 0.20 eV below the conduction-band bottom.", "Counting from the valence-band top, the study from r²SCAN's energies, in HSE06's gap of 5.32 eV on r²SCAN's structure, has (+4/+3) at 0.22 eV; (+3/+2) at 1.67 eV; (+2/+1) at 3.57 eV; (+1/0) at 4.07 eV; (0/−1) at 4.97 eV.", "At a charge of +3, with four unpaired electrons and 84% of the atoms' spin on one Mn, it has 4 O at 1.83 Å. At a charge of +4, with three unpaired electrons and 83% of the atoms' spin on one Mn, it has 5 O at 1.68 to 1.87 Å, and one La atom has moved 0.7 Å away from it. At a charge of +2, with three unpaired electrons and 88% of the atoms' spin on one Mn, it has 4 O at 1.87 Å. At a charge of +1, with two unpaired electrons and 88% of the atoms' spin on one Mn, it has 4 O at 1.89 to 1.97 Å. At a charge of 0, with one unpaired electron and 83% of the atoms' spin on one Mn, it has 4 O at 1.98 Å and 2 La at 2.28 Å.", "The defect's own relaxation in HSE06 gained 0.09 eV at +4, 0.03 eV at +3, 0.05 eV at +2, 0.02 eV at +1, 0.04 eV at 0 and 0.05 eV at −1.", "At a charge of +1 the defect can capture a hole from the valence-band top, which frees 3.75 eV. The atoms then move, by 2.6 amu^½ Å in mass-weighted distance, and give 1.03 eV to phonons, so the emission peaks at 2.71 eV. Of that relaxation, 0.39 eV is the correction for the cell's size, mostly for the ions' polarisation beyond it. The motion and its forces are only those within the cell. By the forces that set off that motion, the phonons' mean energy is 65 meV, and so the Huang–Rhys factor is 16. That makes the band 0.61 eV wide at half its height in the cold, and 0.66 eV at 300 K. The two states' parabolas cross 1.8 eV up, which is the classical barrier to capture without light. Any error in HSE06's gap passes into these energies. Stiff modes rule the phonons' mean energy, so the Huang–Rhys factor is a lower bound. This isn't the light of a transition within Mn's own d or f shells, which wasn't calculated. This hybrid's light, as it's calculated here, wasn't checked against measurement.", "Where Mn has a partly filled d or f shell, its levels are less sure, since its starting structures and spins come from semilocal functionals, and a hybrid too can misplace such a shell. Much of the conduction-band bottom lies on La, whose 4f levels r²SCAN misplaces, so the defect's levels are less sure than usual. That near the valence-band top, and at so high a charge, (+4/+3) may not lie in the gap at all, given the error of the correction for the cell's size.", "In the study in r²SCAN, the last hole at a charge of +4 is bound hardly more deeply, if at all, than one that traps itself in the perfect crystal, which gains 0.36 eV with its self-interaction avoided. So it may belong or pass to the host, and that charge may not be stable. HSE06 often makes so wide a gap too narrow, by a few tenths of an eV or, in the widest, by over 2 eV, so levels may lie further from one edge or both than is given, and one just inside the true gap may be missed."], "on DD-RSH-CAM": ["Our DFT code then relaxed the perfect cell and seven of the defect's structures in DD-RSH-CAM, on the same lattice. The perfect cell's atoms moved by up to 0.02 Å, which gained 0.02 eV, and the defect's structures were given the same moves beforehand. The valence-band top and the gap of 6.42 eV are DD-RSH-CAM's by our DFT code for the crystal's own cell, whose atoms were relaxed likewise, but on a k-mesh and with its symmetry kept. That widened the gap by 0.10 eV. DD-RSH-CAM's share of exact exchange falls from 100% at short range to 23% at long range, which is the inverse of the crystal's electronic permittivity, and is half way between at 0.3 Å.", "At each structure's end our DFT code searched for a lower electronic state, with the net spin free. The atoms were held in that search, so it can miss a state that is lower only once they have moved. At a charge of +1 the state that counts is that search's, with four unpaired electrons, and lies 0.48 eV below the state with two unpaired electrons from which the search began, which is part of its gain on relaxing.", "At a charge of +1 the defect was also relaxed from the structure and spin that it has in HSE06, which gave no clearly lower state that it holds tightly.", "With r²SCAN, VASP also relaxed the states that are stable or nearly so in a larger supercell, of 200 atoms whose images lie 14.2 Å apart, and corrected them likewise. That changed their energies by +0.14 eV at +4, +0.01 eV at +3, +0.03 eV at +2, +0.02 eV at +1, +0.02 eV at 0 and −0.03 eV at −1. DD-RSH-CAM wasn't run in that cell, and its energies at those charges are given the same changes. A still larger cell might move a level by up to as much again, either way. Any other charge takes the change of the nearest one that was repeated.", "As the Fermi level rises through the gap, the defect's charge goes from +4 to +3, then +2, then +1, then 0. (+4/+3) lies 0.23 eV above the valence-band top and 6.19 eV below the conduction-band bottom. (+3/+2) lies 2.61 eV above the valence-band top and 3.81 eV below the conduction-band bottom. (+2/+1) lies 4.58 eV above the valence-band top and 1.83 eV below the conduction-band bottom. (+1/0) lies 6.20 eV above the valence-band top and 0.22 eV below the conduction-band bottom. No negative state was found to be stable in the gap (though the crossing (0/−1) lies only 0.12 eV inside the conduction band).", "Counting from the valence-band top, the study from r²SCAN's energies, in HSE06's gap of 5.3 eV, has (+4/+3) at 0.22 eV; (+3/+2) at 1.67 eV; (+2/+1) at 3.57 eV; (+1/0) at 4.07 eV; (0/−1) at 4.97 eV. That puts (+4/+3) 5.10 eV, (+3/+2) 3.65 eV, (+2/+1) 1.75 eV, (+1/0) 1.25 eV and (0/−1) 0.35 eV below HSE06's conduction-band bottom.", "At a charge of +3, with four unpaired electrons and 88% of the atoms' spin on one Mn, it has 4 O at 1.83 Å. At a charge of +4, with three unpaired electrons and 90% of the atoms' spin on one Mn, it has 5 O at 1.67 to 1.85 Å, and one La atom has moved 0.7 Å away from it. At a charge of +2, with three unpaired electrons and 90% of the atoms' spin on one Mn, it has 4 O at 1.86 Å. At a charge of +1, with four unpaired electrons and 88% of the atoms' spin on one Mn, it has 4 O at 2.01 Å. At a charge of 0, with one unpaired electron and 77% of the atoms' spin on one Mn, it has 4 O at 1.98 Å and 2 La at 2.31 Å.", "The defect's own relaxation in DD-RSH-CAM gained 0.14 eV at +4, 0.07 eV at +3, 0.07 eV at +2, 0.53 eV at +1, 0.05 eV at 0 and 0.03 eV at −1.", "At a charge of +3 the defect can capture an electron from the conduction-band bottom, which frees 3.81 eV. The atoms then move, by 1.0 amu^½ Å in mass-weighted distance, and give 0.78 eV to phonons, so the emission peaks at 3.03 eV. Of that relaxation, 0.48 eV is the correction for the cell's size, mostly for the ions' polarisation beyond it. The motion and its forces are only those within the cell. By the forces that set off that motion, the phonons' mean energy is 82 meV, and so the Huang–Rhys factor is 9.4. That makes the band 0.60 eV wide at half its height in the cold, and 0.62 eV at 300 K. The two states' parabolas cross 3.0 eV up, which is the classical barrier to capture without light. Any error in DD-RSH-CAM's gap passes into these energies. Stiff modes rule the phonons' mean energy, so the Huang–Rhys factor is a lower bound. This isn't the light of a transition within Mn's own d or f shells, which wasn't calculated. This hybrid's light, as it's calculated here, wasn't checked against measurement.", "Where Mn has a partly filled d or f shell, its levels are less sure, since its starting structures and spins come from semilocal functionals, and a hybrid too can misplace such a shell. Much of the conduction-band bottom lies on La, whose 4f levels r²SCAN misplaces, so the defect's levels are less sure than usual. That near the valence-band top, and at so high a charge, (+4/+3) may not lie in the gap at all, given the error of the correction for the cell's size.", "In the study in r²SCAN, the last hole at a charge of +4 is bound hardly more deeply, if at all, than one that traps itself in the perfect crystal, which gains 0.36 eV with its self-interaction avoided. So it may belong or pass to the host, and that charge may not be stable. In our tests on oxides of Zn, Cd or main-group metals, DD-RSH-CAM's gap was usually wider than the measured one, in nine of them by 0.7 eV on average. So this gap may be too wide, and levels may lie nearer one edge or both than is given."]}, "run_times": ["HSE06 single point, with a search for lower states, in our DFT code, 2 runs (80 to 81 atoms): 240 to 477 s each on 8 vCPUs (AMD EPYC).", "HSE06 relaxation, with a search for lower states, in our DFT code, 9 runs (80 to 81 atoms): 300 to 3,477 s each on 8 vCPUs (AMD EPYC, Intel Xeon).", "HSE06 band edges of the host in our DFT code (10 atoms): 9 s on 16 vCPUs (AMD EPYC).", "HSE06 relaxation of the host's own cell in our DFT code (10 atoms): 35 s on 8 vCPUs (Intel Xeon).", "HSE06 band edges of the host in our DFT code (10 atoms): 36 s on 8 vCPUs (Intel Xeon).", "DD-RSH-CAM single point, with a search for lower states, in our DFT code, 2 runs (80 to 81 atoms): 349 to 1,175 s each on 8 vCPUs (AMD EPYC).", "DD-RSH-CAM relaxation, with a search for lower states, in our DFT code, 8 runs (80 to 81 atoms): 354 to 6,511 s each on 8 vCPUs (AMD EPYC, Intel Xeon).", "DD-RSH-CAM band edges of the host in our DFT code (10 atoms): 19 s on 16 vCPUs (AMD EPYC).", "DD-RSH-CAM relaxation of the host's own cell in our DFT code (10 atoms): 54 s on 8 vCPUs (Intel Xeon).", "DD-RSH-CAM band edges of the host in our DFT code (10 atoms): 38 s on 8 vCPUs (AMD EPYC).", "HSE06 single point of a reference in our DFT code (29 atoms): 1,838 s on 8 vCPUs (AMD EPYC).", "r²SCAN single point, with a search for lower states, in our DFT code, 7 runs (80 to 81 atoms): 42 to 250 s each on 8 vCPUs (AMD EPYC, Intel Xeon).", "r²SCAN single point of a reference in our DFT code (29 atoms): 104 s on 8 vCPUs (AMD EPYC).", "G₀W₀ of the host in our DFT code (10 atoms): 23 s on 16 vCPUs (Intel Xeon).", "G₀W₀ of a doped supercell in our DFT code (81 atoms): 82 s on 16 vCPUs (Intel Xeon)."]}